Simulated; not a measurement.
{"formula": "CoAs3", "space_group": "Im-3", "property": "relaxed structure and ground state", "method": {"name": "PBE+U (U = 3.32 eV on Co)", "program": "dft", "in_general": "The crystal is relaxed with density functional theory in a plane-wave PAW code, using PBE+U, with spin. That is PBE, a GGA functional, with Dudarev's U of 2.4 eV on V, 2.8 eV on Cr, 3.9 eV on Mn, 3.5 eV on Fe, 3.32 eV on Co, 6.2 eV on Ni, 4.38 eV on Mo and 6.2 eV on W. DFT starts from a learned potential's guess (PET-MAD or PET-OMat) where that lies near the starting structure, and from the starting structure too where the guess goes far. A few collinear magnetic orders are tried wherever a moment survives, and the relaxation keeps the starting symmetry unless such an order, or an order of the orbitals, lowers it. All this is at 0 K, for perfectly ordered crystals, without zero-point energy, spin–orbit coupling or long-range dispersion forces. Each U acts on the metal's d orbitals, made orthogonal to its neighbours' orbitals. The values are those that Wang et al. use (2021, Sci. Rep. 11, 15496), but we refitted V's, Cr's and Fe's to measured enthalpies, since theirs act on other orbitals and are too strong on these. With a U the d electrons can settle in several states, so the DFT code searches for the lowest within the cell. Where its orbitals have less symmetry than the crystal, the atoms are free to follow."}, "structure": {"cell": {"a": 8.266}, "sites": [["Co", "8c", 0.25, 0.25, 0.25], ["As", "24g", 0, 0.151, 0.3425]], "relaxed_in": "PBE+U (U = 3.32 eV on Co)", "starting_structure": "a measured one from the Crystallography Open Database", "before_relaxation": {"space_group": "Im-3", "cell": {"a": 8.195}, "sites": [["Co", "8c", 0.25, 0.25, 0.25], ["As", "24g", 0, 0.1503, 0.3431]]}}, "values": {"volume_Å3_per_atom": 17.65, "density_g_per_cm3": 6.67, "band_gap_eV": 0.0, "magnetic_order": "none"}, "measured": ["Measured at an unlisted temperature: a = 8.195 Å (Mandel and Donohue, Acta Crystallographica B 27, 2288, 1971; COD 2106188). The relaxed volume is 2.6% larger. In the measured cell, the relaxed fractional coordinates put every atom within 0.01 Å of its measured place."], "notes_on_the_results": {"notes": ["Relaxed CoAs₃: space group Im-3, 16 atoms in the primitive cell, 17.65 Å³ per atom, 6.67 g/cm³", "Neighbours: Co has 6 As at 2.35 Å [CoAs₆ octahedron, angles 85 to 95°]. As has 2 Co at 2.35 Å and 2 As at 2.50 and 2.60 Å.", "Formation energy: not given, since in PBE+U it is measured from an energy of Co fitted to oxides and halides, which may not hold here. In our tests in r²SCAN+U such fitted energies put FeS₂, MoS₂, VN, WC and NiAl 0.3 to 0.6 eV per atom above their measured enthalpies.", "Energy above competing phases: not given, for the same reason.", "Magnetism: no moments. No lower state came from starting with parallel spins.", "Occupations of the d shells' natural orbitals, out of 1 for each spin, with U = 3.32 eV on Co: Co, 0.92 × 3, 0.62 × 2 in both spins.", "Band gap (PBE+U): none, or under 0.05 eV, as the valence and conduction bands touch or nearly do. The density of states at the Fermi level, averaged over about 0.1 eV, is under 0.02 per eV per atom."], "on_the_method": {"caveats": ["Formation energy: not given, since in PBE+U it is measured from an energy of Co fitted to oxides and halides, which may not hold here. In our tests in r²SCAN+U such fitted energies put FeS₂, MoS₂, VN, WC and NiAl 0.3 to 0.6 eV per atom above their measured enthalpies."]}}, "run_times": {"this_calculation": ["PBE+U single point, 6 runs (16 atoms): from 11 s (5×5×5 k-mesh, light settings) to 38 s (5×5×5 k-mesh, spin-polarised, light settings) on 4 vCPUs (AMD EPYC), summing to 2.2 min.", "PBE+U relaxation (16 atoms, 6×6×6 k-mesh, 4 steps): 22 s on 16 vCPUs (Intel Xeon).", "PBE+U single point with band energies, 2 runs (16 atoms, 7×7×7 k-mesh): 11 s (bands at 59 k-points) and 21 s (bands at 151 k-points) on 16 vCPUs (AMD EPYC).", "PBE+U single point with band energies (16 atoms, 7×7×7 k-mesh, bands at 2 k-points): 18 s on 4 vCPUs (AMD EPYC).", "Together these used 24 vCPU-minutes."]}}